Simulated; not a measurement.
{"formula": "Li2MnO3", "space_group": "C2/m", "property": "electronic permittivity and Born charges", "method": {"name": "HSE06 perturbation theory, with the ions held, on the structure from r²SCAN+U (U = 1.7 eV on Mn), in its magnetic order", "program": "dft", "known_error": "In our tests of HSE06 on 15 magnetic insulators, beside four in which it gave no value or didn't finish, the electronic permittivity was typically 6% from the measured one, and no crystal's mean error was much over 10%, except in two compounds of Eu, whose values were 20 and 51% too high."}, "notes": ["The indices and the reflectance, at normal incidence, hold well below the gap and above the vibrations, and the polarisability is by Clausius and Mossotti's relation. A single permittivity is a mean over directions, and the single index and the reflectance follow from the mean electronic permittivity. The principal indices are listed lowest first, and the birefringence is their spread.", "Tensors have x along a and y in the plane of a and b, and a Born tensor is that of the atom at its site's listed position, with a row for each direction of the field. An element's sites are numbered in the structure's order.", "The structure's stability wasn't tested in HSE06.", "The remaining notes are on the crystal's structure and ground state.", "In our tests on oxides, the gap in r²SCAN with a U missed measured ones by 0.5 eV on average, and was about as often too wide as too narrow.", "r²SCAN+U can choose the wrong magnetic order, or give one to a crystal that really has none."], "caution": "The crystal's structure or ground state is in some doubt; see the notes after the results.", "values": {"electronic_permittivity": 4.78, "refractive_index": 2.19, "principal_refractive_indices": [1.907, 2.301, 2.327], "birefringence": 0.42, "reflectance_below_the_gap": 0.139, "electronic_polarisability_Å3_per_formula_unit": 6.57, "electronic_permittivity_tensor": [[5.41, 0, 0], [0, 5.3, 0], [0, 0, 3.64]], "born_charges_e": [{"site": "Li1", "mean": 1.29, "tensor": [[0.77, 0, 0.12], [0, 1.42, 0], [0, 0, 1.67]]}, {"site": "Li2", "mean": 1.01, "tensor": [[1.28, 0, 0.02], [0, 1.3, 0], [-0.01, 0, 0.44]]}, {"site": "Li3", "mean": 1.29, "tensor": [[1.26, 0, -0.04], [0, 0.93, 0], [0.01, 0, 1.67]]}, {"site": "Mn", "mean": 3.84, "tensor": [[4.85, 0, 0], [0, 4.73, 0], [0.01, 0, 1.95]]}, {"site": "O1", "mean": -2.12, "tensor": [[-1.56, 0, -0.58], [0, -3.2, 0], [-0.39, 0, -1.59]]}, {"site": "O2", "mean": -2.08, "tensor": [[-2.79, -0.76, 0.28], [-0.67, -1.91, -0.48], [0.19, -0.34, -1.54]]}]}, "structure": {"cell": {"a": 4.919, "b": 8.507, "c": 5, "beta": 109.42}, "sites": [["Li", "2a", 0, 0, 0], ["Li", "2d", 0, 0.5, 0.5], ["Li", "4g", 0, 0.3389, 0], ["Mn", "4h", 0, 0.1671, 0.5], ["O", "4i", 0.2191, 0, 0.7272], ["O", "8j", 0.2461, 0.1785, 0.2761]], "relaxed_in": "r²SCAN+U (U = 1.7 eV on Mn)", "starting_structure": "a measured one from the Crystallography Open Database"}, "ground_state": {"method": "r²SCAN+U", "program": "dft", "energy_above_hull_meV_per_atom": 0, "magnetic_order": "antiferromagnetic", "kind_of_order_is_decided_in_this_method": false}, "notes_on_the_results": {"notes": ["The remaining notes are on the crystal's structure and ground state.", "The magnetic order is undecided, since the lowest states are too close to rank with confidence.", "The gap depends on the order: in r²SCAN+U and on the same k-points, another state, with a net moment of 3.0 μB per formula unit, has a gap that is 0.29 eV narrower."]}, "run_times": {"this_property": ["HSE06 single point (24 atoms, 24 k-points, spin-polarised): 28 s on 16 vCPUs (Intel Xeon).", "HSE06 DFPT permittivity and Born charges with their ground state (24 atoms, 24 k-points, further k-points of its own for the field's response, spin-polarised): 4.0 min on 16 vCPUs (Intel Xeon).", "Together these used 72 vCPU-minutes."]}}